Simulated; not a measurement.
{"formula": "BiTeSe", "space_group": "C2/m", "property": "lattice thermal conductivity", "of": {"temperature_K": 300}, "method": {"name": "the phonons' Boltzmann equation with three-phonon, four-phonon and isotope scattering, and wave-like tunnelling between branches, on forces from r²SCAN+rVV10", "program": "The DFT code, phono3py 4.13 and FourPhonon 1.3, with our own scripts for the force constants", "known_error": "In our test of r²SCAN+rVV10 near 300 K on 14 crystals of layers or chains, and none of molecules, it was typically a factor of 1.4 from the measured value, and mostly too high."}, "notes": ["Te and Se are ordered here on sites with like surroundings, over which a real sample may mix them at random. The conductivity is the ordered model's. Scattering by disorder is left out, so the disordered alloy's may be several times lower, above all where it mixes unlike masses.", "The conductivity is a mean over directions, for the perfect lattice as it is at 0 K, whether or not that survives to this temperature.", "The force constants were fitted to the forces in 244 randomly displaced supercells, with Born charges found by perturbation theory with r²SCAN.", "Across weak bonds the value is the least sure: in three layered crystals, other random supercells moved it by 11 to 24%, and the ratio of the best direction to the worst by up to 37%.", "The strongest bonds set the cubic forces' share, which says little of a loosely held atom.", "The carriers' medians are weighted by the heat that each mode carries, and that of the free path needn't be the product of the other two. These medians follow whichever modes still carry the heat, so more scattering can raise them.", "The carriers' speed along a direction is only its part that way, and the figures that name no direction are of the mean.", "Branches are counted from the lowest at each wavevector.", "The phonons' mesh has 2,142 wavevectors, and a listed mode's share of the heat is that of all its equivalent wavevectors together. The modes nearest Γ also stand for the longer waves that the mesh misses, so their shares, and those of the lowest frequencies, depend on the mesh.", "Tunnelling between branches is in the conductivity, and is left out of the shares of the heat and of the medians.", "Wavevectors q are in the reciprocal axes of the conventional cell.", "The vibrations are calculated without spin–orbit coupling, which can shift them with such heavy atoms.", "The remaining notes are on the crystal's structure and ground state.", "The ground state's two gaps alone don't show whether spin–orbit coupling has inverted the bands.", "Without spin–orbit coupling, the gap in r²SCAN+rVV10 of a compound of Pb, Bi or Po can be far wider than the real one, as it is in PbTe and Bi₂Te₃.", "With spin–orbit coupling a gap in r²SCAN+rVV10 is usually too narrow, unless the bands are inverted, so it needn't be nearer the real one than the gap without."], "caution": "Some of these results are doubtful; see the notes after them.", "values": {"conductivity_W_per_m_K": 1.6, "conductivity_by_axis_W_per_m_K": {"a": 1.1, "b": 2.4, "c": 1.2}, "principal_conductivities_W_per_m_K": [1.1, 1.3, 2.4], "isotopically_pure_conductivity_W_per_m_K": 1.6, "conductivity_in_100_nm_grains_W_per_m_K": 1.1, "conductivity_by_axis_within_one_100_nm_grain_W_per_m_K": {"a": 0.78, "b": 1.8, "c": 0.76}, "frequency_below_which_heat_is_carried_in_100_nm_grains_cm-1": {"50%": 31, "90%": 78}, "percent_of_heat_by_the_lowest_three_branches_in_100_nm_grains": 71, "lattice_thermal_diffusivity_mm2_per_s": 1.2, "isochoric_heat_capacity_MJ_per_m3_K": 1.3, "heat_carriers": {"median_free_path_nm": 27, "median_speed_km_per_s": 1.4, "median_lifetime_ps": 18, "percent_of_heat_capacity_that_carries_half_the_heat": 1.2}, "heat_carriers_along_the_best_direction": {"median_speed_km_per_s": 1.2, "median_lifetime_ps": 14, "percent_of_heat_capacity_that_carries_half_the_heat": 1.5}, "heat_carriers_along_the_worst_direction": {"median_speed_km_per_s": 1.0, "median_lifetime_ps": 19, "percent_of_heat_capacity_that_carries_half_the_heat": 0.4}, "frequency_below_which_heat_is_carried_cm-1": {"50%": 25, "90%": 61}, "percent_of_heat_by_frequency_cm-1": {"0 to 10": 11, "10 to 20": 29, "20 to 30": 21, "30 to 40": 14, "40 to 50": 10, "50 to 60": 4, "60 to 70": 3, "70 to 80": 1, "80 to 90": 2, "90 to 100": 2, "over 100": 4}, "percent_of_heat_by_branch": {"1": 22, "2": 29, "3": 28, "4": 6, "5": 4, "6": 3, "7 to 18": 8}, "modes_that_carry_the_most_heat": [{"branch": 3, "at": "q = (0, 1/17, 0)", "equivalent_wavevectors": 2, "frequency_cm-1": 13, "speed_km_per_s": 2.8, "lifetime_ps": 140, "percent_of_heat": 2.8}, {"branch": 3, "at": "q = (0, 0, 1/9)", "equivalent_wavevectors": 2, "frequency_cm-1": 13, "speed_km_per_s": 2.6, "lifetime_ps": 130, "percent_of_heat": 2.2}, {"branch": 2, "at": "q = (1/7, 0, −1/9)", "equivalent_wavevectors": 2, "frequency_cm-1": 6, "speed_km_per_s": 1.9, "lifetime_ps": 200, "percent_of_heat": 1.8}, {"branch": 2, "at": "q = (1/7, 0, 0)", "equivalent_wavevectors": 2, "frequency_cm-1": 9, "speed_km_per_s": 2.1, "lifetime_ps": 130, "percent_of_heat": 1.4}, {"branch": 3, "at": "q = (1/7, 0, −1/9)", "equivalent_wavevectors": 2, "frequency_cm-1": 14, "speed_km_per_s": 2.9, "lifetime_ps": 67, "percent_of_heat": 1.4}, {"branch": 3, "at": "q = (1/7, 1/17, 0)", "equivalent_wavevectors": 4, "frequency_cm-1": 18, "speed_km_per_s": 2.8, "lifetime_ps": 40, "percent_of_heat": 1.3}, {"branch": 2, "at": "q = (1/7, 1/17, 0)", "equivalent_wavevectors": 4, "frequency_cm-1": 12, "speed_km_per_s": 2.3, "lifetime_ps": 58, "percent_of_heat": 1.3}, {"branch": 3, "at": "q = (1/7, 0, 0)", "equivalent_wavevectors": 2, "frequency_cm-1": 12, "speed_km_per_s": 2.6, "lifetime_ps": 70, "percent_of_heat": 1.2}], "heat_capacity_weighted_anharmonic_linewidth_percent_of_frequency": 2.5, "cubic_forces_at_classical_thermal_displacements_percent_of_harmonic": 20, "four_phonon_percent_of_heat_carrying_phonons_scattering": 10, "tunnelling_percent_of_conductivity": 4}, "structure": {"cell": {"a": 11.314, "b": 4.32, "c": 9.125, "beta": 123.33}, "sites": [["Bi", "4i", 0.2113, 0, 0.1636], ["Te", "4i", 0.1356, 0, 0.5383], ["Se", "4i", 0.4224, 0, 0.111]], "relaxed_in": "r²SCAN+rVV10", "starting_structure": "a calculated one from the Alexandria database"}, "ground_state": {"method": "r²SCAN+rVV10", "program": "dft", "energy_above_hull_meV_per_atom": 43, "magnetic_order": "none"}, "notes_on_the_results": {"notes": ["The direction of the lowest principal value lies 4° from a.", "The conductivity would be 11% higher without four-phonon scattering, and 2% lower in the relaxation-time approximation.", "Our own correction for the longest sound waves, which phono3py's mesh samples poorly, gives 10% of the conductivity.", "The grains' walls are taken to scatter every phonon. The conductivity in grains includes 0.06 W/(m K) of tunnelling, which was calculated again with the walls' scattering added to the modes' widths. The values by axis within one grain include tunnelling.", "Tunnelling isn't calculated again for the mean values without four-phonon scattering and with one isotope of each element, but is held at 0.06 W/(m K).", "By the fitted force constants, the lowest optical mode at Γ is 38 cm⁻¹, moving the atoms mostly along b, with 84% of its kinetic energy on Bi and 16% on Te; and the lowest mode of the waves that double the cell, at q = (1, 0, 1/2), is 17 cm⁻¹, moving the atoms mostly along b, with 64% of its kinetic energy on Bi, 24% on Te and 12% on Se. Under 40 cm⁻¹ the fit can be off by tens of cm⁻¹, and can hide a weak instability. A mode can be low because its atoms are heavy, so these shares needn't show which atom is held most loosely.", "A separate calculation of its harmonic spectrum, by frozen waves, found no imaginary mode at its own wavevectors."]}, "run_times": {"this_property": ["Drawing of randomly displaced supercells: 2 s on 4 vCPUs (AMD EPYC).", "r²SCAN+rVV10 single point, 248 runs: from 9 s (18 atoms, 24 k-points) to 59 s (30 atoms, 4×4×4 k-mesh) on 16 vCPUs (AMD EPYC), summing to 75 min.", "r²SCAN DFPT permittivity and Born charges with their ground state (6 atoms, 240 k-points, 525-point k-mesh for the density and further k-points of its own for the field's response): 3.2 min on 16 vCPUs (AMD EPYC).", "phono3py and FourPhonon, phonon Boltzmann transport with three-phonon scattering and randomly sampled four-phonon processes, after a fit of force constants to given forces (6 atoms, 2,142 three-phonon q-points): 7.8 min on 16 vCPUs (AMD EPYC).", "Together these used 23 vCPU-hours."]}}